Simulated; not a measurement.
{"formula": "Ni4PdPt4", "space_group": "I4/mmm", "property": "magnetocrystalline anisotropy and orbital moments", "method": {"name": "r²SCAN with spin–orbit coupling, in the projected form, by second variation, summed by tetrahedra, without the spins' canting", "program": "dft", "known_error": "On 20 ferromagnetic metals in our tests, given their measured structures and orders, it had the measured easy direction for 16 and the anisotropy constant within a factor of two for 10, but another order can reverse its sign. r²SCAN has no unique form for spins that can tilt. On 60 random magnets with small cells, in the DFT code but with smearing, older PAW data and coarser k-meshes, the spin–orbit part in its multicollinear form, which we trust less, differed from the projected form's by a median of 21%, and had the other sign for 6."}, "notes": ["The anisotropy field is 2K/M, the magnetic hardness is √(K/μ₀M²), and the bound on the energy product is for a coercivity as large as that field.", "With so heavy an element, second variation can be a third off a self-consistent result.", "The anisotropy is for 0 K, and includes the dipolar energy. We haven't tested the orbital moments against measurements.", "The remaining notes are on the crystal's structure and ground state.", "r²SCAN can give a metal moments that are too large, or that the real one lacks, and can choose the wrong order."], "structure": {"cell": {"a": 7.942, "c": 3.847}, "sites": [["Ni", "8i", 0.3443, 0, 0], ["Pd", "2a", 0, 0, 0], ["Pt", "8h", 0.3289, 0.3289, 0]], "relaxed_in": "r²SCAN", "starting_structure": "a calculated one from the Alexandria database"}, "values": {"anisotropy_constant_MJ_per_m3": 2.78, "anisotropy_energy_meV_per_magnetic_atom": 0.53, "easy_axis": "c", "direction_is_clear_of_the_k_point_error": true, "anisotropy_field_T": 15, "magnetic_hardness_parameter": 4.05, "bound_on_the_energy_product_kJ_per_m3": 42, "spin_magnetisation_T": 0.46, "orbital_moments_μB": {"spins along c": {"Ni": 0.033, "Pd": 0.014, "Pt": 0.054}, "spins along a": {"Ni": 0.04, "Pd": 0.006, "Pt": 0.061}}}, "ground_state": {"method": "r²SCAN", "program": "dft", "energy_above_hull_meV_per_atom": 56, "magnetic_order": "ferromagnetic"}, "notes_on_the_results": {"notes": ["Spin–orbit coupling is added to the collinear state by second variation. In r²SCAN the spin moments within atomic spheres are Ni 1.02, Pd 0.15, Pt 0.23 μB.", "The easy axis is c. Spins at right angles to it, along a, cost 0.53 meV per magnetic atom more, so K = 2.78 MJ/m³, to within about 0.14 from the k-points and how they are summed.", "In meV per magnetic atom, the energy along a less that along c is made of +0.54 from spin–orbit coupling in second variation with smearing, −0.01 from removing the smearing and +0.00 from the dipolar fields between the atoms (without a sample's shape). Half the change in each element's spin–orbit energy is Ni +0.08, Pd −0.07, Pt +0.48. That splits what two elements cause together equally between them, and would add up to the first part if second order were exact.", "Orbital moments are means over a site's atoms, projected on orthogonalised (Löwdin) atomic orbitals, in second variation, and positive where parallel to the atom's spin.", "The dipolar part is summed over the spin density of the run without spin–orbit coupling. It leaves out each atom's field on itself, taking an atom to be all the points that lie nearest to it.", "In its projected form, r²SCAN sees the spin density only along the direction that is being tested, so a tilt of the spins away from that direction has no exchange field. Symmetry lets the spins cant when they lie along some of these directions. The projected form leaves out the energy of that canting, which can exceed the whole anisotropy, and reverse its sign.", "The finest k-mesh has 9,720 points. The directions' energies are summed on it by tetrahedra, which have no smearing but converge more slowly with the k-mesh. The density, the spin and orbital moments and the elements' shares have a Gaussian smearing of 0.1 eV. The PAW data and the cutoff, of 627 eV, are the defaults of the DFT code."]}, "run_times": {"this_property": ["r²SCAN single point (9 atoms, 360 k-points, spin-polarised): 59 s on 4 vCPUs (Intel Xeon).", "NumPy and SciPy, dipolar sum over the spin density: 9 s on 4 vCPUs (Intel Xeon).", "r²SCAN single point with force-theorem magnetic anisotropy, continued from the converged state, 2 runs (9 atoms, 360 k-points, spin-polarised): 6.3 min (2,880-point k-mesh for the non-self-consistent bands) and 21 min (9,720-point k-mesh for the non-self-consistent bands) on 4 vCPUs (Intel Xeon).", "Together these used 1.9 vCPU-hours."]}}